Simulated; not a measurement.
{"material": "amorphous Ge₃₇Sb₅Se₅₈", "nominal_atomic_percent": {"Ge": 37.0, "Sb": 5.0, "Se": 58.0}, "how_its_cells_were_made": "A learned potential (a NEP) cooled 6 melts of about 100 atoms (starting temperature 1200 K) at 0.7 K/ps, under 0.3 GPa, and another, PET-MAD, annealed them. VASP, in r²SCAN+rVV10 without spin, then relaxed each glass's atoms and volume at 0 K. The melts were cooled under a load, which was chosen to bring six trial glasses near their measured densities. So fast a quench leaves more disorder than a real glass has, and the composition may really crystallise or unmix.", "cells": 6, "density": {"method": "The volume that VASP's r²SCAN+rVV10 gave after the learned potential's quench.", "known_error": "It was about 4% under the measured density in 32 chalcogenide glasses and films.", "g_per_cm3": 4.62}, "thermal_conductivity": {"method": "Calculated by the harmonic theory of Allen and Feldman, in r²SCAN+rVV10 without spin, by our plane-wave PAW DFT code. That relaxed each cell's atoms again at its volume, to 0.003 eV/Å, and found its force constants by perturbation theory, at 300 eV and Γ. They were interpolated to 4×4×4 wavevectors, with the long-ranged forces of the Born charges. A mode's diffusivity sums its couplings to the others by the heat flux, and we gave that sum's delta function a Gaussian's standard deviation of 0.39 to 0.41 meV, which is four spacings of the lower half of the modes. The modes have Bose–Einstein statistics, and the structure is frozen at every temperature. Anharmonicity, the long free paths of sound waves, any electrons' heat and a film's interfaces are left out.", "known_error": "It usually reads low, and it failed its check on changes. For about 35 chalcogenide glasses and films at room temperature, it gave a median of about 0.75 of the measured value, and 0.6 to 1.15 for eight in ten. Most bulk selenides read about 0.7, as did Ge₂Sb₂Te₅, the best-measured film, while one laboratory's films and two Te-rich glasses mostly read high. It followed the changes among bulk Ge–Ga–Se glasses, but among like tellurides it did worse than assuming none. Other temperatures are unchecked, and many such glasses soften or crystallise below 600 K.", "numerical_tests": "In tests on about ten chalcogenide cells, another k-point moved the value at 300 K by up to 4%, and the recommended 500 eV by about 1% at most. Leaving out the Born charges' forces lowered it by 2 to 6%. VASP's force constants, with our own sum, gave 7% more in one cell. Twice the atoms moved GeSe₂'s by −1 ± 3%.", "at_300_k_w_per_m_k": 0.168, "its_standard_error_over_the_cells": 0.004, "by_cell_at_300_k_w_per_m_k": {"1": 0.179, "2": 0.167, "3": 0.152, "4": 0.17, "5": 0.165, "6": 0.176}, "thermal_diffusivity_at_300_k_mm2_per_s": 0.121, "by_temperature_w_per_m_k": {"100 K": 0.15, "150 K": 0.16, "200 K": 0.165, "250 K": 0.167, "300 K": 0.168, "400 K": 0.169, "500 K": 0.17, "600 K": 0.17}}, "minimum_thermal_conductivity": {"method": "Cahill and Pohl's formula, for comparison, with the speeds of sound from Voigt's averages of VASP's r²SCAN+rVV10 elastic constants. For those a learned potential proposed how the ions follow a strain.", "known_error": "It reads high. For about 35 chalcogenides, the value at 300 K was a median 1.3 times the measured one, and 1.1 to 2.1 for eight in ten. Such cells' Young's moduli average about 14% under the measured ones, so the speeds are probably a little low.", "longitudinal_and_transverse_speeds_km_per_s": [2.56, 1.42], "at_300_k_w_per_m_k": 0.32, "at_high_temperature_w_per_m_k": 0.32}, "thermodynamics": {"method": "Our harmonic sums over the same r²SCAN+rVV10 modes of our DFT code, at constant volume.", "known_error": "They weren't checked against measurements. They leave out anharmonicity, expansion, the glass transition and the configurational entropy.", "heat_capacity_j_per_g_k": {"100 K": 0.22, "150 K": 0.263, "200 K": 0.283, "250 K": 0.294, "300 K": 0.301, "400 K": 0.308, "500 K": 0.311, "600 K": 0.313}, "vibrational_entropy_at_300_k_j_per_k_and_mole_of_atoms": 40.4, "zero_point_energy_mev_per_atom": 26.7}, "vibrations": {"method": "Our sums over the same harmonic r²SCAN+rVV10 modes and Allen–Feldman diffusivities of our DFT code, with the cells pooled. A participation ratio is 1 where all atoms share a mode's energy equally.", "known_error": "They weren't checked against measurements. In four cells of various glasses, VASP's wavenumbers agreed within about 5 cm⁻¹ (root mean square). So small a cell describes the lowest band poorly, and overstates a localised mode's participation ratio.", "columns": ["per cent of the modes", "their mean diffusivity in mm²/s", "per cent of the conductivity at 300 K", "their mean participation ratio at Γ", "per cent of the infrared intensity at Γ, by the Born charges of every cell"], "by_wavenumber_per_cm": {"0 to 20": [1.6, 0.58, 8.2, 0.29, 0.1], "20 to 40": [7.3, 0.325, 20.7, 0.46, 1.0], "40 to 60": [9.9, 0.233, 20.1, 0.48, 2.5], "60 to 80": [11.3, 0.175, 17.0, 0.47, 3.6], "80 to 100": [10.9, 0.136, 12.8, 0.45, 4.5], "100 to 120": [8.2, 0.095, 6.6, 0.4, 4.4], "120 to 140": [5.1, 0.06, 2.6, 0.29, 3.8], "140 to 160": [4.1, 0.038, 1.3, 0.17, 7.6], "160 to 180": [5.0, 0.042, 1.7, 0.16, 10.9], "180 to 200": [7.1, 0.044, 2.5, 0.21, 10.6], "200 to 220": [7.0, 0.036, 2.0, 0.19, 10.0], "220 to 240": [4.6, 0.028, 1.0, 0.13, 9.4], "240 to 260": [4.1, 0.031, 1.0, 0.13, 10.1], "260 to 280": [5.3, 0.03, 1.2, 0.14, 9.4], "280 to 300": [4.7, 0.024, 0.8, 0.11, 6.9], "300 to 320": [3.4, 0.017, 0.4, 0.07, 4.9], "320 to 340": [0.3, 0.002, 0.0, 0.03, 0.4]}}, "dielectric_response": {"method": "Perturbation theory in r²SCAN+rVV10 by our DFT code, on one shifted k-point, with the ions' part from the harmonic modes at Γ. One soft mode can dominate that part in a cell, so these are medians over every cell.", "known_error": "These weren't checked against measurements, and defect levels in a quenched cell's gap can inflate them. In 99 chalcogenide cells the electronic constant was a median 6% above that of a method in VASP, and the static one 9%. In cells 1, 4 and 5, the program warned that the k-points may be too few for this response.", "electronic_dielectric_constant": 8.81, "static_dielectric_constant": 15.3, "mean_born_charges_e": {"Ge": 2.22, "Sb": 2.67, "Se": -1.65}}, "run_times": ["r²SCAN+rVV10 relaxation, perturbation theory with a field and Allen–Feldman sums in our DFT code, 6 runs (99 to 101 atoms): 897 to 1,255 s each on 16 vCPUs (AMD EPYC)."]}